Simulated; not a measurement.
{"formula": "Y3Mg3Au2Al", "space_group": "P-62m", "property": "plasma frequency and Fermi velocity", "method": {"name": "r²SCAN", "program": "The DFT code and BoltzTraP2 26.3.1", "known_error": "In our tests on 28 metals, its plasma frequencies missed the measured ones by 13% in the median and were mostly too high, most of all in the magnets Fe and FeSn, at 1.7 and 2.6 times the measured."}, "notes": ["BoltzTraP2 interpolated the bands from 561 irreducible k-points. The sums over the Fermi surface are at 300 K, without spin–orbit coupling. The plasma frequency is Drude's, unscreened. All electrons are taken to have one mean free path λ, which isn't calculated. Correlations that make electrons heavier are left out."], "values": {"plasma_frequency_eV": 3.81, "rms_fermi_velocity_1e5_m_per_s": 4.27, "resistivity_times_mean_free_path_1e-16_ohm_m2": 16.1, "lowest_plasma_frequency_eV": 2.96, "highest_plasma_frequency_eV": 5.1, "resistivity_times_mean_free_path_along_best_axis_1e-16_ohm_m2": 10.2, "resistivity_times_mean_free_path_along_worst_axis_1e-16_ohm_m2": 22.7}, "structure": {"cell": {"a": 7.636, "c": 4.104}, "sites": [["Y", "3f", 0.4162, 0, 0], ["Mg", "3g", 0.7512, 0, 0.5], ["Au", "2d", "1/3", "2/3", 0.5], ["Al", "1a", 0, 0, 0]], "relaxed_in": "r²SCAN", "starting_structure": "a calculated one from the Open Quantum Materials Database"}, "ground_state": {"method": "r²SCAN", "program": "dft", "energy_above_hull_meV_per_atom": 45, "magnetic_order": "none"}, "notes_on_the_results": {"notes": ["The plasma frequency is 2.96 eV in the ab plane and 5.10 along c, with a root mean square of 3.81. On their own k-mesh, these sums have 0.70 states per eV and atom at the Fermi level.", "The resistivity times λ is 22.7 × 10⁻¹⁶ Ω m² in the ab plane and 10.2 along c, with a harmonic mean of 16.1."]}, "run_times": {"this_property": ["r²SCAN single point with band energies (9 atoms, 250 k-points, bands at 42 k-points): 20 s on 4 vCPUs (Intel Xeon).", "r²SCAN single point with band energies, 6 runs (9 atoms, 250 k-points): from 10 s (bands at 108 k-points) to 21 s (bands at 320 k-points) on 16 vCPUs (AMD EPYC), summing to 97 s.", "BoltzTraP2, band interpolation and Boltzmann transport, 4 runs (9 atoms): from 4 s (7 bands, 42 irreducible k-points) to 7 s (8 bands, 561 irreducible k-points) on 4 vCPUs (AMD EPYC), summing to 21 s.", "Together these used 29 vCPU-minutes."]}}